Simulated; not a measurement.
{"subject": "Segregation of Ti to the coincidence interface of Cu(111) with C-terminated 3C-SiC(-1-1-1)", "series": ["Guests at the coincidence interface of Cu(111) with C-terminated 3C-SiC(-1-1-1), in which the guest changes", "Ti at the interfaces of Cu (fcc), in which the other material or the faces that meet changes"], "method": "Plane-wave PAW r²SCAN, at a cutoff of 450 eV, with no spin–orbit coupling, zero-point energy or entropy. The periodic cell has 163 sites and one guest for every 0.72 nm² of the interface, 9.1 Å from its images. Its size is fixed, and its second interface, whose atoms are held, is 14.4 Å away across the Cu. The learned potential PET-MAD proposed forms at the interface from 25 starts. r²SCAN relaxed 6 of those forms, mostly the likeliest to be lowest. The perfect crystal, in a cell of 108 sites, was searched likewise. The starts had the guest both on sites and in holes, and an atom that it replaces goes to the perfect crystal. A guest beside a vacancy wasn't tried, and a large one may lie lower there. Nor was it tried on the sites of the SiC or inside that, where it may lie lower. Relaxations ran to 0.015 eV/Å, looser than the program's default, on 6 k-points with a Gaussian smearing of 0.25 eV. Each energy is a single point on 34 k-points, at a smearing of 0.15 eV, with a search for lower electronic states, extrapolated to no smearing. In those the program solves a few k-points and interpolates to the rest, which isn't its default, and the search's trials take a coarser mesh. The other cells' meshes are about as dense. The other methods are such single points on r²SCAN's lowest structures, scaled to their own volume of Cu: PBEsol (390 eV, lengths × 0.9964) and RPBE (390 eV, lengths × 1.0269). Neighbours are an element's atoms up to 1.25 times as far as its nearest. A segregation energy is a form's energy less that of the guest's lowest form in the perfect crystal, so a negative one means that the interface binds it. Whether the guest would dissolve or precipitate isn't tested.", "known_errors": "In our tests on 6 cases at interfaces, twice the area moved the lowest segregation energy by 0.04 eV on average (8% of the mean size, and at most 0.11 eV), and the change in the work of separation by 0.07 eV on average (8% of the mean size, and at most 0.18 eV). Harder searches on other potentials found a form over 0.05 eV lower, in the bulk or at the interface, in none of 20 random cases, and on the faces in 4 of 20. None of those tests had a compound wire or SiO2. ", "lab_check": "Too few measurements could be compared to pass or fail our segregation energies at interfaces. Against the only one, a loosely measured enthalpy at Al's interface with Al₂O₃, r²SCAN bound the guest too weakly, by 57% of the measured size.", "clean_interface": {"method": "r²SCAN", "surface_cells_of_wire_and_partner": [13, 9], "angle_between_their_shortest_lattice_vectors_deg": 13.9, "wire_strain_percent": 0, "partner_principal_strains_percent": [-1.4, -1.4], "wire_thickness_A": 14.4, "partner_thickness_A": 10.3, "wire_atoms_in_a_full_layer": 13, "wire_atoms_added_at_the_interface": 0, "wires_outer_layers": [{"atoms": 13, "spacing_from_the_partners_first_layer_A": 1.86}], "pairs_across_the_interface": {"Cu-C": {"shortest_A": 1.98, "within_2.5_A": {"pairs_per_nm2": 26.4, "mean_A": 2.25}}, "Cu-Si": {"shortest_A": 2.51, "within_2.92_A": {"pairs_per_nm2": 16.7, "mean_A": 2.69}}}, "work_of_separation_J_m2": 3.07, "work_of_parting_one_layer_within_the_wire_J_m2": 3.39, "found_by": "learned potentials' searches over translations and the number of the wire's atoms, with the lowest forms relaxed in r²SCAN. The orientation and termination were chosen, and the interface was kept sharp."}, "in_the_perfect_crystal": [{"form": "in place of Cu", "r²SCAN": {"site_without_the_guest": {"neighbours": "12 Cu at a mean 2.53 Å", "Voronoi_volume_A3": 11.4}, "guest_to_neighbours_A": {"Cu": [2.57, 2.57, 2.57, 2.57, 2.57, 2.57, 2.57, 2.57, 2.57, 2.57, 2.57, 2.57]}, "guest_Voronoi_volume_A3": 12.0, "largest_move_of_the_host_A": 0.04, "guest_Bader_charge_e": 1.39}}], "at_the_interface": [{"form": "in place of Cu, 0.3 Å from the plane", "such_places_per_nm2": 4.17, "r²SCAN": {"site_without_the_guest": {"neighbours": "2 C at a mean 2.37 Å, 9 Cu at a mean 2.54 Å and 3 Si at a mean 3.01 Å", "Voronoi_volume_A3": 11.4}, "guest_off_that_site_A": 0.66, "guest_to_neighbours_A": {"C": [2.1, 2.12, 2.17], "Cu": [2.55, 2.56, 2.62, 2.67, 2.7, 2.78, 2.94, 2.95, 3.03], "Si": [2.62, 2.66, 2.67]}, "guest_Voronoi_volume_A3": 11.4, "largest_move_of_the_host_A": 0.4, "guest_Bader_charge_e": 1.63, "segregation_energy_eV": -1.97}}, {"form": "in place of Cu, 0.3 Å from the plane", "such_places_per_nm2": 4.17, "r²SCAN": {"site_without_the_guest": {"neighbours": "1 C at a mean 2.04 Å and 9 Cu at a mean 2.53 Å", "Voronoi_volume_A3": 11.3}, "guest_off_that_site_A": 0.98, "guest_to_neighbours_A": {"C": [2.05, 2.16, 2.21], "Cu": [2.49, 2.58, 2.62, 2.64, 2.72, 2.85, 2.85, 3.02, 3.05], "Si": [2.6, 2.64, 2.75]}, "guest_Voronoi_volume_A3": 11.4, "largest_move_of_the_host_A": 0.7, "guest_Bader_charge_e": 1.62, "segregation_energy_eV": -1.56}}, {"form": "in place of Cu, 0.9 Å from the plane", "such_places_per_nm2": 4.17, "r²SCAN": {"site_without_the_guest": {"neighbours": "2 C at a mean 2.39 Å, 9 Cu at a mean 2.53 Å and 1 Si at a mean 2.51 Å", "Voronoi_volume_A3": 11.3}, "guest_to_neighbours_A": {"C": [2.25, 2.28, 2.63], "Si": [2.44], "Cu": [2.48, 2.55, 2.56, 2.58, 2.63, 2.65, 2.69, 2.69, 2.71]}, "guest_Voronoi_volume_A3": 11.5, "largest_move_of_the_host_A": 0.25, "guest_Bader_charge_e": 1.55, "segregation_energy_eV": -1.15}}, {"form": "in place of Cu, 1.0 Å from the plane (the tightest site)", "such_places_per_nm2": 1.39, "r²SCAN": {"site_without_the_guest": {"neighbours": "1 C at a mean 1.98 Å and 9 Cu at a mean 2.53 Å", "Voronoi_volume_A3": 11.2}, "guest_to_neighbours_A": {"C": [1.95], "Cu": [2.58, 2.58, 2.58, 2.59, 2.59, 2.59, 2.62, 2.62, 2.62]}, "guest_Voronoi_volume_A3": 11.9, "largest_move_of_the_host_A": 0.08, "guest_Bader_charge_e": 1.48, "segregation_energy_eV": -0.49}}, {"form": "in place of Cu, 3.0 Å from the plane (the roomiest site)", "such_places_per_nm2": 4.17, "r²SCAN": {"site_without_the_guest": {"neighbours": "12 Cu at a mean 2.53 Å", "Voronoi_volume_A3": 11.5}, "guest_to_neighbours_A": {"Cu": [2.53, 2.55, 2.56, 2.56, 2.56, 2.57, 2.57, 2.57, 2.58, 2.58, 2.6, 2.63]}, "guest_Voronoi_volume_A3": 12.0, "largest_move_of_the_host_A": 0.07, "guest_Bader_charge_e": 1.39, "segregation_energy_eV": -0.13}}, {"form": "in place of Cu, 3.0 Å from the plane", "such_places_per_nm2": 1.39, "r²SCAN": {"site_without_the_guest": {"neighbours": "12 Cu at a mean 2.53 Å", "Voronoi_volume_A3": 11.4}, "guest_to_neighbours_A": {"Cu": [2.56, 2.56, 2.56, 2.56, 2.56, 2.56, 2.57, 2.57, 2.57, 2.58, 2.58, 2.58]}, "guest_Voronoi_volume_A3": 12.0, "largest_move_of_the_host_A": 0.06, "guest_Bader_charge_e": 1.4, "segregation_energy_eV": -0.09}}], "lowest_form": {"segregation_energy_eV": {"r²SCAN": -1.97, "PBEsol": -1.96, "RPBE": -1.82}, "agreement": "The methods agree on the sign. In r²SCAN, PBEsol and RPBE the interface binds the guest. They span 0.15 eV, or 8% of the largest."}, "cohesion": {"method": "The cell is parted between its two materials by 13 Å of vacuum, with a dipole correction, and relaxed. The change in the work of separation is the guest's energy on the faces less that in its lowest form at the interface (Rice and Wang's measure), so a positive one strengthens it and a negative one embrittles it. This is ideal brittle parting, with no plasticity, and it matters only as far as the guest gathers there. r²SCAN relaxed 3 of the potential's forms on the faces. The two materials stay joined at the cell's second interface.", "lab_check": "This sort missed its lab check, of the sign of a guest's effect on adhesion. With the guest in the lowest form that counted on either face, r²SCAN (in some cases r²SCAN+rVV10) had the right sign in 12 of 13 cases where it lowers a measured adhesion, and in 6 of 11 where it raises one (3 of 11 before we found values on oxides' faces unsound, and stopped counting them). With the guest kept on the wire's face those were 9 of 13 and 9 of 11. Most of the measurements are loose, and a bare face can be far more reactive than a real one.", "doubts": ["Some of these results are doubtful; see the notes after them."], "with_the_guest_on_the_face_of_the_wire": {"form": "in place of Cu, 1.9 Å beneath the outermost plane of the face of Cu", "r²SCAN": {"site_without_the_guest": {"neighbours": "12 Cu at a mean 2.52 Å", "Voronoi_volume_A3": 11.3}, "guest_to_neighbours_A": {"Cu": [2.53, 2.53, 2.53, 2.56, 2.56, 2.56, 2.56, 2.56, 2.57, 2.63, 2.64, 2.64]}, "guest_Voronoi_volume_A3": 12.0, "largest_move_of_the_host_A": 0.15, "guest_Bader_charge_e": 1.39, "change_in_work_function_eV": -0.04}, "change_in_work_of_separation_eV_per_guest": {"r²SCAN": 1.79, "PBEsol": 1.78, "RPBE": 1.65}, "at_this_coverage": {"r²SCAN": {"J_m2": 0.4, "percent_of_the_clean_work": 13.0}}}, "with_the_guest_on_the_face_of_the_other_material": {"form": "added, 1.2 Å beyond the outermost plane of the face of SiC", "r²SCAN": {"guest_to_neighbours_A": {"C": [1.95, 1.95, 1.99], "Si": [2.51, 2.52, 2.52]}, "largest_move_of_the_host_A": 0.21, "guest_Bader_charge_e": 1.7, "change_in_work_function_eV": -1.39, "segregation_energy_eV": -3.2}, "change_in_work_of_separation_eV_per_guest": {"r²SCAN": -1.22, "PBEsol": -1.94, "RPBE": -1.11}, "at_this_coverage": {"r²SCAN": {"J_m2": -0.27, "percent_of_the_clean_work": -8.8}}, "agreement": "The methods agree on the sign. In r²SCAN, PBEsol and RPBE it lowers the work of separation of the interface. They span 0.83 eV, or 43% of the largest."}, "notes_on_the_results": {"doubts": ["In r²SCAN, PBEsol and RPBE, on the faces, the cell without the guest is magnetic, and the guest can change its moments."]}}, "structure": {"about": "The lowest form at the interface, relaxed in r²SCAN, in Å, from the guest outwards. The interface is normal to z.", "cell": [[8.849, 2.189, 0.0], [-6.32, 6.568, 0.0], [0.0, 0.0, 24.694]], "atoms": "Ti 0.00 0.00 0.00; C -0.36 1.66 1.24; C -1.18 -1.22 1.26; C 1.71 -0.50 1.24; Cu 2.47 -0.06 -0.66; Cu -1.38 -2.06 -0.64; Cu -1.23 2.23 -0.61; Si -1.70 0.48 1.93; Si 1.37 1.24 1.92; Si 0.50 -1.79 1.92; Cu 1.28 -2.26 -0.62; Cu 1.25 2.32 -0.60; Cu -2.71 0.08 -0.61; Cu -0.06 -1.38 -2.60; Cu 1.14 0.81 -2.60; Cu -1.36 0.76 -2.60; C -3.33 0.95 1.25; C 2.59 2.42 1.25; C 0.91 -3.44 1.24; Cu 2.45 -1.42 -2.68; Si -0.78 3.40 1.88; Si -2.48 -2.46 1.88; Cu -2.64 -1.39 -2.67; Cu -0.10 3.00 -2.66; Si 3.44 -1.00 1.87; C -1.61 0.46 3.80; C 1.33 1.19 3.79; C 0.50 -1.73 3.79; Si 0.07 -0.03 4.42; Cu -3.83 2.16 -0.61; Cu 3.81 -2.26 -0.66; Cu 3.66 0.79 -2.69; Cu -1.35 -3.54 -2.68; Cu 1.19 -3.60 -2.70; Cu 2.41 3.02 -2.69; Cu -2.61 2.94 -2.68; Cu -3.93 0.77 -2.69; Cu 1.12 -0.63 -4.70; C 4.69 0.23 1.31; C 3.85 -2.71 1.30; Si -3.73 2.65 1.89; Cu -0.15 1.54 -4.70; Cu -1.40 -0.64 -4.71; Cu 4.91 0.07 -0.66; Si -4.58 -0.27 1.88; C -0.77 3.37 3.78; C -2.45 -2.46 3.78; C 3.43 -1.00 3.78; Cu -5.24 0.05 -0.63; Si -2.03 2.17 4.43; Si -2.89 -0.77 4.42; Si 0.92 2.90 4.42; Si -0.77 -2.96 4.42; Si 3.03 0.70 4.42; Si 2.19 -2.22 4.42; Cu -0.13 -2.81 -4.73; Cu 2.37 1.56 -4.72; Cu -2.67 1.53 -4.73; Cu 4.96 -1.39 -2.68; C -3.72 2.64 3.79; C -4.57 -0.27 3.79; Cu 3.65 -0.64 -4.75; Cu 2.40 -2.84 -4.74; Cu -2.67 -2.82 -4.74; Cu 1.11 3.75 -4.73; Cu -3.94 -0.65 -4.74; C 0.08 -0.04 6.31; Cu 6.34 -2.06 -0.65; Cu -0.18 0.12 -6.77; Cu -6.34 2.33 -0.62; Si -4.98 1.43 4.43; Si 5.13 -1.49 4.40; C -2.02 2.15 6.31; C -2.87 -0.77 6.31; C 0.93 2.88 6.31; C -0.76 -2.96 6.31; C 3.03 0.69 6.31; C 2.19 -2.23 6.31; Si -0.34 1.66 6.94; Si -1.18 -1.26 6.94; Cu 1.09 -2.07 -6.79; Cu 2.34 0.12 -6.79; Si 1.77 -0.52 6.94; Si -6.67 1.92 1.89; C 6.82 -1.97 1.30; Cu -5.21 1.55 -4.75; Cu 1.07 2.31 -6.78; Cu -1.45 -2.07 -6.79; Cu -1.46 2.30 -6.78; Cu -2.71 0.10 -6.79; Cu 4.91 -2.83 -4.74; Si -3.28 0.93 6.94; Si 2.62 2.39 6.94; Si 0.93 -3.45 6.95; C -6.66 1.92 3.79; Cu 3.61 -2.07 -6.80; C -4.97 1.42 6.31; Cu -3.98 2.30 -6.80; C 5.14 -1.50 6.30; Cu 4.87 0.11 -6.81; Si 4.72 0.20 6.93; Si 3.88 -2.71 6.94; Cu -5.25 0.11 -6.80; Cu -0.23 -1.31 -8.84; Cu 1.04 0.89 -8.84; C -0.32 1.65 8.83; C -1.17 -1.27 8.83; Cu -1.49 0.86 -8.84; C 1.77 -0.52 8.83; Cu 2.30 -1.30 -8.85; Cu -0.25 3.06 -8.84; Cu 6.13 -2.07 -6.79; Cu -2.76 -1.33 -8.87; C -3.26 0.93 8.83; C 2.64 2.38 8.83; C 0.94 -3.45 8.83; Cu 1.03 -3.51 -8.83; Cu 3.56 0.87 -8.87; Cu 2.29 3.06 -8.84; Cu -1.51 -3.51 -8.85; Si -1.57 0.43 9.50; Si 0.51 -1.75 9.49; Si 1.36 1.18 9.50; Cu -6.51 2.31 -6.79; Cu -2.76 3.06 -8.85; Cu -4.02 0.86 -8.86; Si 6.82 -1.99 6.94; C 4.73 0.20 8.83; C 3.89 -2.71 8.83; Si -2.43 -2.50 9.48; Si -0.76 3.35 9.50; Si 3.45 -1.01 9.48; Cu 4.82 -1.32 -8.88; Si -4.52 -0.28 9.48; Si -3.69 2.63 9.49; Cu 0.99 -0.54 -10.89; Cu -0.28 1.63 -10.89; Cu -1.53 -0.58 -10.91; Cu -0.29 -2.76 -10.88; Cu 2.26 1.64 -10.91; C 6.84 -2.01 8.83; Cu -2.79 1.61 -10.90; Cu 2.25 -2.74 -10.88; Cu 3.51 -0.54 -10.95; Cu 0.97 3.81 -10.89; Cu -4.05 -0.57 -10.96; Cu -0.36 0.19 11.69; Si -6.64 1.89 9.49; Cu 2.18 0.22 11.66; Cu 0.96 2.36 11.69; Cu -1.61 -2.05 11.70; Cu 0.89 -1.98 11.79; Cu -2.82 0.21 11.66; Cu -1.57 2.42 11.69; Cu -5.32 1.63 -10.89; Cu 4.76 -2.75 -10.92; Cu 3.43 -1.95 11.70; Cu 4.73 0.20 11.52; Cu 6.03 -0.57 -10.95; Cu -4.08 2.43 11.79; Cu -5.32 0.20 11.70; Cu 5.99 -2.03 11.66; Cu -6.63 2.33 11.79"}, "run_times": ["relaxations with the learned potential PET-MAD, which propose the guest's sites, 3 runs (108 to 163 atoms): 94 to 361 s each on 16 vCPUs (AMD EPYC, Intel Xeon).", "r²SCAN relaxation, 7 runs (108 to 163 atoms): 95 to 965 s each on 8 vCPUs (AMD EPYC, Intel Xeon).", "r²SCAN single point, with a search for lower electronic states, in the DFT code, 3 runs (108 to 163 atoms): 354 to 633 s each on 16 vCPUs (AMD EPYC).", "PBEsol stresses of the perfect crystal, for its lattice, in the DFT code (1 atoms): 4 s on 16 vCPUs (AMD EPYC).", "PBEsol single point, with a search for lower electronic states, in the DFT code, 2 runs (108 atoms): 428 to 590 s each on 8 vCPUs (AMD EPYC).", "RPBE stresses of the perfect crystal, for its lattice, in the DFT code (1 atoms): 5 s on 16 vCPUs (AMD EPYC).", "RPBE single point, with a search for lower electronic states, in the DFT code, 2 runs (108 atoms): 426 to 825 s each on 8 vCPUs (AMD EPYC).", "r²SCAN relaxation, 7 runs (163 atoms): 306 to 849 s each on 16 vCPUs (AMD EPYC, Intel Xeon).", "r²SCAN single point, with a search for lower electronic states, in the DFT code, 7 runs (163 atoms): 285 to 907 s each on 32 vCPUs (AMD EPYC, Intel Xeon).", "PBEsol single point, with a search for lower electronic states, in the DFT code, 4 runs (163 to 164 atoms): 43 to 78 s each on one H100.", "PBEsol single point, with a search for lower electronic states, in the DFT code (163 atoms): 325 s on 16 vCPUs (AMD EPYC).", "RPBE single point, with a search for lower electronic states, in the DFT code, 4 runs (163 to 164 atoms): 39 to 77 s each on one H100.", "RPBE single point, with a search for lower electronic states, in the DFT code (163 atoms): 305 s on 16 vCPUs (AMD EPYC).", "r²SCAN relaxation, 4 runs (163 to 164 atoms): 20 to 58 s each on one H100.", "r²SCAN single point, with a search for lower electronic states, in the DFT code, 3 runs (163 to 164 atoms): 114 to 124 s each on one H100.", "PBEsol single point, with a search for lower electronic states, in the DFT code (163 atoms): 61 s on one H200.", "RPBE single point, with a search for lower electronic states, in the DFT code (163 atoms): 63 s on one H200."]}